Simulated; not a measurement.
{"formula": "LaCeSi", "space_group": "I4/mmm", "property": "magnetic ground state among collinear orders", "method": {"name": "r²SCAN", "program": "dft", "known_error": "On compounds of Ce, Yb and the actinides in our tests, it told rightly whether a magnet has a net moment or is an antiferromagnet in 29 of 41, and gave moments to 30 of 43 that have no magnetic order. Its competing phases and elements may have used any of our builds. Put on one zero, their energies agreed within 0.13 meV per atom in nine of ten, but about one magnetic run in fifty ended in another state."}, "notes": ["The moments are spins alone, and a site's is that within a sphere whose radius is about 0.4 of its atom's shortest bond.", "The polarisation is averaged over about 0.1 eV.", "r²SCAN leaves the 4f electron of trivalent Ce at the Fermi level, which can make an insulator a metal. A partly filled 4f shell has several states in r²SCAN, and a calculation can end in one that is up to 0.1 eV per atom above the lowest.", "r²SCAN can give a metal moments that are too large, or that the real one lacks, and can choose the wrong order.", "The moment on Ce is the spin alone, without the orbital moment, which opposes the spin and is usually larger."], "caution": "Some of these results are doubtful; see the notes after them.", "structure": {"cell": {"a": 4.412, "c": 17.045}, "sites": [["La", "4e", 0, 0, 0.1803], ["Ce", "4c", 0, 0.5, 0], ["Si", "4e", 0, 0, 0.3707]], "relaxed_in": "r²SCAN", "starting_structure": "a calculated one from the Alexandria database"}, "values": {"magnetic_order": "ferromagnetic", "kind_of_order_is_decided_in_this_method": true, "net_moment_μB_per_formula_unit": 1.32, "magnetisation_T": 0.19, "site_moments_μB": {"La": 0.17, "Ce": 0.74, "Si": -0.05}, "spin_polarisation_at_fermi_level_percent": 24, "list_of_orders": [{"order": "parallel spins", "energy_meV_per_magnetic_atom": 0}, {"order": "another order (no moment on La)", "energy_meV_per_magnetic_atom": 37}, {"order": "spins opposed in all of the La–La pairs at 6.15 Å (no moment on Ce)", "energy_meV_per_magnetic_atom": 39}]}, "ground_state": {"method": "r²SCAN", "program": "dft", "energy_above_hull_meV_per_atom": 6}, "notes_on_the_results": {"notes": ["By their coarse meshes of k-points, the list's energies can be several meV off.", "The crystal lies 6 meV per atom above another structure of this formula, one built by analogy with a form of LaScSi, in space group Imm2.", "This is the lowest state found from 12 collinear starts. The list's distances and energies, per Ce, are from rougher runs with fewer k-points, on the structure relaxed from parallel spins. With the two compared states relaxed and with the full k-points, the best other state lies 34 meV per Ce higher. The list leaves out further states, from +45 up."]}}